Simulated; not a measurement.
{"formula": "Ag", "space_group": "Fm-3m", "property": "a first look at the mean thermal expansion and, from orthorhombic up, each axis's", "method": {"name": "quasi-harmonic phonons in a learned potential, starting from the crystal as relaxed in r²SCAN", "program": "the learned potential PET-OMAD", "settings": {"potential": "PET-OMAD"}, "run_in": "PET-OMAD", "by_quantity": ["bulk modulus: PET-OMAD, Reuss's bound at 300 K, on a structure that the potential relaxed and DFT didn't", "Grüneisen parameter, linear thermal expansion: PET-OMAD, quasi-harmonic to first order, on a structure that the potential relaxed and DFT didn't, at 300 K", "heat capacity: PET-OMAD, quasi-harmonic to first order, at constant pressure, on a structure that the potential relaxed and DFT didn't, at 300 K", "mean linear thermal expansion: PET-OMAD, quasi-harmonic to first order, on a structure that the potential relaxed and DFT didn't"], "in_general": "The potential, not DFT, relaxes the crystal, whose phonons are calculated with it pulled and pushed. Grüneisen's relation gives the expansion, at the volume of 0 K. A potential's phonons can change erratically with strain. Which axis expands most is often wrong. The potential gives the forces and stresses. Our own scripts relax the crystal and take its compliance and force constants by finite differences, phonopy interpolates those, and the scripts sum over the modes.", "caveats": ["This first-order formula was chosen here over the full quasi-harmonic one because it matched measured expansions better, and this crystal may have been among those compared."]}, "structure": {"cell": {"a": 4.105}, "sites": [["Ag", "4a", 0, 0, 0]], "relaxed_in": "r²SCAN", "starting_structure": "a measured one from the Crystallography Open Database"}, "values": {"mean_linear_thermal_expansion_at_300_K_by_a_learned_potential_in_10⁻⁶/K": 15.8, "mean_linear_thermal_expansion_from_300_to_1000_K_by_a_learned_potential_in_10⁻⁶/K": 16.1, "mean_Grüneisen_parameter_at_300_K_by_a_learned_potential": 2.24, "thermal_pressure_coefficient_at_300_K_by_a_learned_potential_in_MPa/K": 5.41, "Reuss_bulk_modulus_at_300_K_by_a_learned_potential_in_GPa": "106.7 (and 116.7 at 0 K without vibrations)", "heat_capacity_at_constant_pressure_at_300_K_by_a_learned_potential_in_J/(K·mol_of_atoms)": 25.0, "thermal_expansion_along_a_at_300_K_by_a_learned_potential_in_10⁻⁶/K": 15.8, "thermal_expansion_along_b_at_300_K_by_a_learned_potential_in_10⁻⁶/K": 15.8, "thermal_expansion_along_c_at_300_K_by_a_learned_potential_in_10⁻⁶/K": 15.8}, "notes_on_the_results": {"notes": ["Thermal expansion, quasi-harmonic to first order, in the learned potential PET-OMAD, which learned PBEsol. The potential itself relaxed the crystal, to 16.58 Å³ per atom, and every value here is for that structure, which DFT didn't relax. The phonons are on a dense mesh, with the crystal pulled and pushed a little. It leaves out electrons, spins, defects, melting and other changes of phase, and any anharmonicity beyond the modes' shift with strain.", "At 300 K the mean linear coefficient is 15.8 × 10⁻⁶/K. The mean coefficient is 12.8 at 100 K, 15.3 at 200 K, 16.0 at 400 K, 16.1 at 500 K, 16.2 at 700 K and 16.2 at 1000 K, and averages 16.1 from 300 to 1000 K. The modes and the stiffness are kept as at 0 K, so a real crystal's coefficient usually rises further when hot.", "At 300 K the coefficient is the mean Grüneisen parameter, 2.24, times the heat capacity, 2.42 J/(K cm³), over three times the bulk modulus, 114.0 GPa by Reuss's bound, all at the volume that zero-point motion gives at 0 K. The first two multiply to the thermal pressure coefficient, by which the pressure rises at fixed volume: 5.41 MPa/K.", "The lowest third of the modes, at 78 cm⁻¹ on average, have a Grüneisen parameter of 2.14, and add 5.1 × 10⁻⁶/K to the mean coefficient. For the middle third (113 cm⁻¹) those are 2.25 and 5.3, and for the highest (156 cm⁻¹) 2.32 and 5.4.", "Zero-point motion changes the static crystal's volume by +0.41%, and warming to 300 K by a further +1.10%. That takes the bulk modulus from the static crystal's 116.7 GPa to 106.7. The heat capacity at 300 K is 24.3 J/(K·mol of atoms) at constant volume, and 25.0 at constant pressure."]}, "run_times": {"this_calculation": ["The learned potential PET-OMAD, relaxation (1 atom): 10 s on 4 vCPUs (AMD EPYC).", "The learned potential PET-OMAD, relaxation, and quasi-harmonic phonons in supercells (1-atom unit cell): 25 s on 4 vCPUs (AMD EPYC).", "Together these used 2.3 vCPU-minutes."]}}